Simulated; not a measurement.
{"formula": "YSc3Ni4", "space_group": "R-3m", "property": "orbital make-up of the electronic states", "method": {"name": "r²SCAN, with Löwdin's projections of the states", "program": "our DFT code", "known_error": "In our tests on 61 crystals, our DFT code and VASP agreed within 0.05 eV on a centre and 1 point on a share nine times in ten, but another choice of orbitals often changes a share by 10 to 60% of itself, and typically moves a centre by 0.1 eV, or by 0.3 for an early metal's d and 0.7 for a metal's p."}, "notes": ["Our DFT code projects the states on free atoms' orbitals, made orthogonal by Löwdin's method, and our own script averages over energy, so counts and shares are approximate.", "A shell's centre is the mean energy of the middle 80% of its filled states, over all its element's atoms, and its marks are the means around their 10% and 90% points. Its count includes its share of the bonds, so a formally empty shell has one too.", "Energies are from the Fermi level, and states are counted down to −12 eV, or −17 for Y 4d and Sc 3d. A shell may have gaps between its marks, so its centre is a mean and needn't be a level. Weight in a distant band can pull a mark far out, and the centre too.", "Densities of states are of both spins, and are converged to about 5%, except beside narrow peaks and in dips. Those at the Fermi level are averaged over about 0.1 eV, so beside a steep edge they take in its tail.", "The rest of the states lies in shells that aren't named, such as most elements' outer s, or in no orbital, as between the atoms. Most metals' empty p shells aren't projected on, so their neighbours' counts and shares take in part of that weight.", "The d shells of Y and Sc are wide enough to take in part of the neighbours' states, so their weight in the filled states and at the Fermi level can be too high."], "structure": {"cell": {"a": 4.479, "c": 22.879}, "sites": [["Y", "3a", 0, 0, 0], ["Sc", "3b", 0, 0, 0.5], ["Sc", "6c", 0, 0, 0.246], ["Ni", "6c", 0, 0, 0.1274], ["Ni", "6c", 0, 0, 0.3872]], "relaxed_in": "r²SCAN", "starting_structure": "a calculated one from the Alexandria database"}, "values": {"filled_shells": {"Y 4d": {"electrons_per_atom": 2.4, "centre_eV": -2.21, "lower_mark_eV": -3.8, "upper_mark_eV": -0.4}, "Sc 3d": {"electrons_per_atom": 1.9, "centre_eV": -2.12, "lower_mark_eV": -3.6, "upper_mark_eV": -0.4}, "Ni 3d": {"electrons_per_atom": 8.9, "centre_eV": -1.99, "lower_mark_eV": -2.8, "upper_mark_eV": -1.2}}, "states_at_the_fermi_level_per_eV_per_atom": 0.64, "mean_states_per_eV_per_atom_in_ranges_from_the_fermi_level": {"−1.5 to 0 eV": 0.75, "−0.3 to 0 eV": 0.66, "0 to 0.3 eV": 0.62, "0 to 1.5 eV": 0.95}, "shares_at_the_fermi_level_percent": {"Sc 3d": 32, "Ni 3d": 31, "Y 4d": 13, "the rest": 24}, "states_at_the_fermi_level_per_eV_per_atom_of_its_element": {"Y 4d": 0.64, "Sc 3d": 0.55, "Ni 3d": 0.4}}, "ground_state": {"method": "r²SCAN", "program": "our DFT code", "energy_above_hull_meV_per_atom": 33, "magnetic_order": "none"}, "notes_on_the_results": {"notes": ["Within 1.5 eV of the Fermi level the density of states, per eV and atom and averaged over about 0.1 eV, is highest (1.98) at the lower end of that range. Within 1.5 eV of the Fermi level it is lowest (0.55) at −0.95 eV."]}, "run_times": {"this_property": ["Our DFT code, r²SCAN single point with density of states (8 atoms, 9×9×9 k-mesh, 17×17×17 k-mesh for the density of states): 27 s on 16 vCPUs (AMD EPYC)."]}}